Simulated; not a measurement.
{"material": "V(110) on HfO₂(101) (tetragonal zirconia structure)", "family": "metal films on oxides and halides", "design": {"metal": "V(110)", "substrate": "t-HfO2(101)"}, "interface": "V(110) on HfO₂(101) (tetragonal zirconia structure)", "metal_structure": "bcc", "model": "A clean film on a clean face, at 0 K. It is strained to a common cell with at least six of its atoms to a layer, and never to a smaller one or a multiple of that, even where the two lattices match, so it usually meets the face at many different sites. The work of adhesion is the work to part them, or twice the metal's surface energy if that is less. The contact angle follows from it by the Young–Dupré equation.", "method": "r²SCAN+rVV10 with PAW at 450 eV, in the DFT code. The learned potential PET-MAD searched for the face's reconstruction and the film's placing, and DFT relaxed the lowest that it found, with the ceramic's lower half held and the film's outer layers rigid. There is no dipole correction. Each material's crystal and surface energy, and an insulator's band edges, were calculated once beforehand, and aren't among this design's timed runs.", "check_against_measurements": {"summary": "The work of adhesion was compared with published wetting, mostly read at second hand (Harding 1970, Ogino 1973, Li 1992, Gladkikh 2015, and others). Nearly all is of liquid drops, whose works were divided by 0.78, the median ratio of the liquids' measured tensions to the calculated surface energies. On 46 pairs, changes were 0.73 J/m² off, against 0.84 for predicting none, but changes of substrate alone were no better than predicting none, and Fe, Co and Ni on silica came out about 1 J/m² too low. So the least change is supported only for a change of metal. A single contact angle, fitted to all pairs, does better, at 0.60. Pairs that reacted in the laboratory were left out, though some are allowed here, such as Ti on MgO. The angle was not scored, and the height and the barrier are unchecked. Three pairs that were found later, on Y₂O₃ and BaTiO₃, were missed by 0.4 to 0.6 J/m², and leave those figures nearly as they are. Only 16 of the listed crystals were compared, so the rest are unchecked, as are films of Sb, Bi and compounds.", "properties": {"work of adhesion": {"bar": "missed, with an error in a change of 0.73 J/m² where at most 0.45 was allowed, and 73% of signs right where 80% were needed", "least_change_taken_as_resolved": "0.8 J/m²"}}, "failed": {"a work of adhesion's change between two substrates": "an error in a change of 0.68 J/m², against a bar of 0.45 and 0.60 for predicting no change"}}, "work_of_adhesion_J_per_m2": 2.55, "work_to_part_J_per_m2": 2.55, "work_to_part_before_sides_relax_J_per_m2": 3.77, "work_to_part_by_PET_MAD_J_per_m2": 2.21, "given_back_as_sides_relax_J_per_m2": {"film": 0.2, "ceramic": 1.02}, "contact_angle_degrees": 97, "metal_surface_energy_J_per_m2": 2.92, "ceramic_surface_energy_mean_of_both_faces_J_per_m2": 1.57, "first_layer_above_highest_ceramic_atom_angstrom": 1.3, "first_layer_to_nearest_ceramic_atom": {"V–O": {"least_angstrom": 2.04, "mean_angstrom": 2.09, "film_atoms": 11, "film_atoms_near_the_least": 11, "near_means_within_angstrom": 0.35}, "V–Hf": {"least_angstrom": 2.78, "mean_angstrom": 2.95, "film_atoms": 11, "film_atoms_near_the_least": 11, "near_means_within_angstrom": 0.35}}, "in_the_top_angstrom_of_a_cell_of_the_bare_face": "2 O and 2 Hf", "area_angstrom2": 67.3, "film_principal_strains": [0.0136, -0.0362], "angle_as_laid_between_film_shortest_in_plane_bond_and_face_shortest_repeat_degrees": 26.7, "k_mesh": [4, 3, 1], "electron_barrier_with_HSE06_edges_eV": 1.99, "ceramic_HSE06_gap_on_its_mesh_eV": 6.36, "barrier_range_over_the_middle_atoms_eV": 0.57, "barrier_definition": "The bulk's HSE06 conduction edge, lined up on the electrostatic potential at the slab's middle atoms, less the slab's r²SCAN+rVV10 Fermi level. The range is the span of those atoms' line-ups. That span is between single sites of a thin, relaxed slab, and isn't the mean's error. In 173 test designs the innermost atoms alone moved the mean by at most about 0.25 eV.", "bulk_HSE06_and_r2SCAN_edges_seconds_on_16_CPUs": 11, "structure_relaxed_by_PET_MAD": {"cell_angstrom": [[-6.285, 3.569, 0.0], [-6.285, -7.137, 0.0], [0.0, 0.0, 26.834]], "elements": ["O", "O", "O", "O", "O", "O", "Hf", "Hf", "Hf", "Hf", "Hf", "Hf", "O", "O", "O", "O", "O", "O", "O", "O", "O", "O", "O", "O", "Hf", "Hf", "Hf", "Hf", "Hf", "Hf", "O", "O", "O", "O", "O", "O", "O", "O", "O", "O", "O", "O", "Hf", "Hf", "Hf", "Hf", "Hf", "Hf", "O", "O", "O", "O", "O", "O", "V", "V", "V", "V", "V", "V", "V", "V", "V", "V", "V", "V", "V", "V", "V", "V", "V", "V", "V", "V", "V", "V", "V", "V", "V", "V", "V", "V", "V", "V", "V", "V", "V", "V", "V", "V", "V", "V", "V", "V", "V", "V", "V", "V"], "positions_angstrom": [[-7.322, -1.971, 5.5], [-7.322, -5.54, 5.5], [-7.322, 1.598, 5.5], [-10.786, -3.613, 5.749], [-4.501, -0.045, 5.749], [-4.501, -3.613, 5.749], [-8.534, -3.506, 6.448], [-2.248, 0.063, 6.448], [-8.534, 0.063, 6.448], [-5.469, -5.418, 6.359], [-5.469, 1.719, 6.359], [-5.469, -1.849, 6.359], [-9.366, -1.778, 7.045], [-9.366, -5.347, 7.045], [-3.081, -1.778, 7.045], [-6.664, -3.693, 7.266], [-0.379, -0.125, 7.266], [-6.664, -0.125, 7.266], [-5.237, -5.47, 8.417], [-5.237, 1.667, 8.417], [-5.237, -1.901, 8.417], [-8.788, -3.569, 8.719], [-2.503, -0.0, 8.719], [-8.788, -0.0, 8.719], [-6.492, -3.569, 9.303], [-0.207, -0.0, 9.303], [-6.492, -0.0, 9.303], [-9.635, -1.784, 9.303], [-3.35, 1.784, 9.303], [-3.35, -1.784, 9.303], [-7.401, -1.83, 9.858], [-7.318, -5.346, 10.01], [-7.359, 1.771, 9.927], [-10.888, -3.696, 10.187], [-4.606, -0.069, 10.246], [-4.626, -3.623, 10.177], [-9.563, -1.812, 11.452], [-3.118, 1.803, 11.524], [-3.182, -1.868, 11.479], [-6.702, -3.445, 11.816], [-0.384, -0.06, 11.633], [-6.96, -0.133, 11.626], [-10.818, -3.683, 12.278], [-4.155, -0.024, 12.274], [-4.529, -3.583, 12.21], [-7.753, -1.786, 12.337], [-7.443, -5.417, 12.266], [-7.481, 1.724, 12.256], [-5.368, -5.383, 12.796], [-5.386, 1.564, 12.643], [-4.84, -1.723, 13.44], [-9.033, -3.362, 13.614], [-2.299, 0.015, 13.357], [-9.226, -0.116, 13.565], [-10.36, -3.703, 15.141], [-13.388, -3.934, 14.9], [-14.269, -6.486, 14.972], [-15.391, -8.703, 15.022], [-15.043, -2.08, 14.927], [-16.052, -4.338, 14.922], [-17.026, -6.706, 15.007], [-12.048, -1.779, 14.768], [-11.706, -5.744, 14.666], [-18.765, -4.803, 14.889], [-20.036, -7.018, 14.965], [-8.914, -3.593, 17.104], [-11.848, -3.873, 17.082], [-12.922, -6.145, 17.047], [-14.033, -8.456, 17.076], [-13.513, -1.942, 17.032], [-14.664, -4.211, 17.04], [-15.765, -6.492, 17.064], [-16.922, -8.773, 17.074], [-16.393, -2.266, 17.02], [-17.513, -4.535, 17.022], [-18.619, -6.822, 17.064], [-10.37, -3.729, 19.23], [-13.227, -4.053, 19.23], [-14.37, -6.324, 19.23], [-15.513, -8.595, 19.23], [-14.941, -2.107, 19.23], [-16.084, -4.378, 19.23], [-17.227, -6.649, 19.23], [-12.084, -1.782, 19.23], [-11.513, -6.0, 19.23], [-18.941, -4.702, 19.23], [-20.084, -6.973, 19.23], [-8.942, -3.566, 21.334], [-11.799, -3.891, 21.334], [-12.942, -6.162, 21.334], [-14.084, -8.433, 21.334], [-13.513, -1.944, 21.334], [-14.656, -4.215, 21.334], [-15.798, -6.486, 21.334], [-16.941, -8.757, 21.334], [-16.37, -2.269, 21.334], [-17.513, -4.54, 21.334], [-18.655, -6.811, 21.334]]}, "structure_relaxed_by_DFT": {"cell_angstrom": [[-6.285, 3.569, 0.0], [-6.285, -7.137, 0.0], [0.0, 0.0, 26.834]], "elements": ["O", "O", "O", "O", "O", "O", "Hf", "Hf", "Hf", "Hf", "Hf", "Hf", "O", "O", "O", "O", "O", "O", "O", "O", "O", "O", "O", "O", "Hf", "Hf", "Hf", "Hf", "Hf", "Hf", "O", "O", "O", "O", "O", "O", "O", "O", "O", "O", "O", "O", "Hf", "Hf", "Hf", "Hf", "Hf", "Hf", "O", "O", "O", "O", "O", "O", "V", "V", "V", "V", "V", "V", "V", "V", "V", "V", "V", "V", "V", "V", "V", "V", "V", "V", "V", "V", "V", "V", "V", "V", "V", "V", "V", "V", "V", "V", "V", "V", "V", "V", "V", "V", "V", "V", "V", "V", "V", "V", "V", "V"], "positions_angstrom": [[-7.322, -1.971, 5.5], [-7.322, -5.54, 5.5], [-7.322, 1.598, 5.5], [-10.786, -3.613, 5.749], [-4.501, -0.045, 5.749], [-4.501, -3.613, 5.749], [-8.534, -3.506, 6.448], [-2.248, 0.063, 6.448], [-8.534, 0.063, 6.448], [-5.469, -5.418, 6.359], [-5.469, 1.719, 6.359], [-5.469, -1.849, 6.359], [-9.366, -1.778, 7.045], [-9.366, -5.347, 7.045], [-3.081, -1.778, 7.045], [-6.664, -3.693, 7.266], [-0.379, -0.125, 7.266], [-6.664, -0.125, 7.266], [-5.237, -5.47, 8.417], [-5.237, 1.667, 8.417], [-5.237, -1.901, 8.417], [-8.788, -3.569, 8.719], [-2.503, 0.0, 8.719], [-8.788, 0.0, 8.719], [-6.492, -3.569, 9.303], [-0.207, 0.0, 9.303], [-6.492, 0.0, 9.303], [-9.635, -1.784, 9.303], [-3.35, 1.784, 9.303], [-3.35, -1.784, 9.303], [-7.412, -1.832, 9.791], [-7.334, -5.349, 9.94], [-7.378, 1.771, 9.826], [-10.883, -3.689, 10.162], [-4.61, -0.066, 10.234], [-4.633, -3.611, 10.17], [-9.547, -1.806, 11.402], [-3.094, 1.825, 11.485], [-3.161, -1.857, 11.448], [-6.735, -3.452, 11.748], [-0.414, -0.081, 11.546], [-6.99, -0.125, 11.538], [-10.785, -3.696, 12.259], [-4.144, -0.032, 12.286], [-4.528, -3.594, 12.221], [-7.752, -1.774, 12.306], [-7.432, -5.463, 12.249], [-7.478, 1.714, 12.276], [-5.372, -5.406, 12.706], [-5.39, 1.563, 12.519], [-4.834, -1.744, 13.408], [-9.086, -3.232, 13.579], [-2.29, 0.053, 13.316], [-9.172, -0.143, 13.498], [-10.379, -3.694, 15.092], [-13.422, -3.961, 14.871], [-14.239, -6.468, 14.938], [-15.396, -8.686, 14.976], [-15.05, -2.063, 14.867], [-16.074, -4.328, 14.897], [-17.029, -6.718, 14.96], [-12.066, -1.758, 14.723], [-11.708, -5.709, 14.562], [-18.776, -4.8, 14.886], [-20.046, -7.03, 14.915], [-8.936, -3.583, 17.066], [-11.859, -3.876, 17.03], [-12.912, -6.14, 16.987], [-14.024, -8.445, 17.034], [-13.546, -1.943, 17.0], [-14.673, -4.203, 16.988], [-15.748, -6.486, 17.013], [-16.942, -8.778, 17.028], [-16.431, -2.257, 16.95], [-17.503, -4.545, 16.994], [-18.63, -6.834, 17.012], [-10.376, -3.734, 19.106], [-13.233, -4.059, 19.106], [-14.376, -6.33, 19.106], [-15.518, -8.601, 19.106], [-14.947, -2.112, 19.106], [-16.09, -4.383, 19.106], [-17.233, -6.654, 19.106], [-12.09, -1.788, 19.106], [-11.519, -6.005, 19.106], [-18.947, -4.708, 19.106], [-20.09, -6.978, 19.106], [-8.947, -3.572, 21.21], [-11.804, -3.896, 21.21], [-12.947, -6.167, 21.21], [-14.09, -8.438, 21.21], [-13.518, -1.95, 21.21], [-14.661, -4.221, 21.21], [-15.804, -6.492, 21.21], [-16.947, -8.763, 21.21], [-16.375, -2.274, 21.21], [-17.518, -4.545, 21.21], [-18.661, -6.816, 21.21]]}, "notes_on_the_results": {"warnings": ["The ceramic's top, from which the height is taken, is at its highest O, and 0.48 Å above the bare face's. Of the atoms in its outer 1 Å, 4 of 6 O have risen by 0.22 to 0.55 Å, 2 of 6 Hf have risen by 0.12 to 0.15 Å and 2 of 6 O have sunk by 0.16 to 0.34 Å. The rest have kept their heights within 0.1 Å."]}, "run_times": ["search of a film's placings with PET-MAD (98 atoms): 138 s on 16 vCPUs (AMD EPYC).", "r²SCAN+rVV10 relaxation of a slab, 5 runs (44 to 98 atoms): 29 to 775 s each on 16 vCPUs (AMD EPYC, Intel Xeon).", "r²SCAN+rVV10 levels of a slab (98 atoms): 84 s on 16 vCPUs (AMD EPYC)."]}